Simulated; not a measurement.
{"material": "amorphous SiO₂/largely crystalline HfO₂ with an oxide layer of 75% Ti and 25% Li", "family": "dipole layers between amorphous silica and largely crystalline hafnia", "design": {"dopant": "Li", "codopant": "Ti", "share": 75}, "added_cations_1e14_per_cm2": {"Li": 1.81, "Ti": 5.44}, "method": "Learned potentials made this structure. NEP89 quenched the two films, and PET-MAD relaxed them, and then, with every mass set to 25 u, melted the middle of the stack at 5000 K, held it at 3200 K for 4.5 ps, cooled it to 1400 K in 9 ps and then to 100 K, and relaxed it. r²SCAN at 500 eV (PAW, Γ point, dipole correction) then relaxed it for up to 12 steps, towards 0.12 eV/Å. Atoms tagged 0 stayed where the potentials put them, and those tagged 2 moved as one body. The undoped stacks' and crystalline oxides' values were calculated beforehand in the DFT code, with the same PAW files. A threshold shift is the vacuum step of a blank, which is the same stack with a layer of HfO₂, less this stack's.", "check_against_measurements": "This method missed its check: for six elements, differences between mean shifts were 0.32 V off, where 0.25 was allowed and predicting no change gives 0.44. That supports a large change's direction, and not its size. The other quantities are unchecked. No measured shift was compared for Li. Measured with Ti alone, in other stacks: about +0.25 V for 1 nm of its oxide (Maeng et al., Applied Physics Letters 96, 082905, 2010).", "limits": "There is no silicon channel, gate metal or fixed charge, and the layer was put at the interface by hand. The potentials have no explicit long-range electrostatics. PET-MAD's energies favour large dipoles more than r²SCAN's do, so it probably exaggerates differences between layers. The slab's free faces can set its gap. The melt's height is fixed by an assumed volume for each oxide, which the added thickness mostly repeats.", "note": "This is one small glass. Its step scatters from glass to glass by 0.6 to 1.2 V, depending on the layer, so only the mean of many is a prediction. A state's shares are as the DFT code divides it among the atoms, and another division would give other shares.", "zero_of_the_shifts": "The blank only adds HfO₂ to HfO₂, which should shift nothing, yet its vacuum step lies 0.26 ± 0.05 V from that of the stack with no layer, for an unknown cause. So the zero of these shifts is unsure by about that much, and those from the blank were mostly more negative than the measured ones.", "threshold_shift_of_all_cells_V": {"mean": -0.454, "standard_error": 0.077, "cells": 128, "mean_from_the_stack_with_no_layer": -0.189}, "r2SCAN": {"vacuum_step_hafnia_less_silica_eV": -1.009, "slab_gap_eV": 2.571, "highest_filled_state_shares": {"O": 0.94, "Si": 0.0, "Hf": 0.05, "Li": 0.0, "Ti": 0.0}, "lowest_empty_state_shares": {"O": 0.22, "Si": 0.0, "Hf": 0.01, "Li": 0.0, "Ti": 0.76}, "threshold_shift_V": -0.258, "largest_force_left_eV_per_angstrom": 0.137, "dopants": {"Li": {"effective_coordination_number": 3.3, "oxygen_bond_angstrom": 2.005, "share_of_its_oxygens_on_Si": 0.71, "share_of_its_oxygens_on_Hf": 0.29}, "Ti": {"effective_coordination_number": 4.42, "oxygen_bond_angstrom": 1.882, "share_of_its_oxygens_on_Si": 0.29, "share_of_its_oxygens_on_Hf": 0.67}}, "Si_O_Si_bridges": 37, "oxygens_on_one_Si": 22, "O_O_bonds": 0}, "structure_from_the_learned_potentials": {"cell_angstrom": [10.5, 10.5, 29.0], "elements": "O O Si O O O O O O Si Si O Si Si Si O O O Si O O O Si O O O Si Si O O Si O O O Si O Si O O Si O O O O O Si O Si O Si Si O O Si Si Si O O O O O Si O O O O Si Si O O O O Hf O O Hf Hf O O Hf O O O Hf O O O O O O O O O Hf O O O Hf Hf O O Hf O Hf O O Hf O Hf O Hf O O O Hf O Hf Hf O O O O O Hf Hf O Hf Hf Hf Hf O O O O O O Hf O O O O Hf O O O O O O O O Li O Ti Ti Ti O Ti O Ti O O O Li O Ti", "tags": "011110111000001011111011111000010110111000100010011000110110111011010101211221211111222112112222112221111222212121111222221121121111112211222222111111111111111111111", "positions_angstrom": [[4.499, 5.243, 8.242], [1.928, 2.137, 9.823], [4.869, 5.401, 9.788], [3.759, 9.87, 13.576], [10.038, 9.066, 11.422], [5.368, 9.921, 8.072], [6.033, 6.541, 9.741], [1.705, 0.046, 11.587], [7.766, 5.63, 11.493], [0.792, 3.009, 8.893], [7.914, 2.068, 6.618], [8.447, 5.785, 8.752], [2.76, 0.124, 5.878], [0.438, 2.083, 6.108], [7.613, 6.41, 10.036], [2.792, 8.955, 5.464], [8.887, 2.314, 15.491], [8.113, 7.939, 10.204], [0.26, 9.764, 14.881], [5.49, 4.076, 10.465], [0.397, 9.926, 18.113], [0.823, 3.657, 5.723], [3.347, 3.728, 14.142], [6.031, 1.041, 10.05], [7.996, 8.122, 12.867], [9.464, 9.262, 15.734], [2.715, 0.859, 10.583], [3.788, 9.513, 8.265], [1.086, 4.467, 8.174], [6.609, 2.054, 5.613], [2.963, 7.455, 6.295], [9.756, 5.869, 13.71], [4.731, 3.863, 5.988], [6.293, 1.809, 12.556], [3.667, 6.018, 12.285], [4.02, 1.155, 5.459], [0.194, 5.952, 16.636], [3.863, 7.684, 14.974], [7.646, 4.441, 13.81], [8.201, 5.135, 7.294], [9.337, 1.757, 5.865], [6.716, 5.608, 6.726], [9.979, 1.164, 11.16], [8.079, 3.522, 7.322], [2.84, 0.066, 7.497], [6.01, 0.874, 8.488], [7.905, 2.597, 10.992], [5.057, 2.26, 6.146], [9.622, 5.495, 6.524], [9.522, 2.689, 11.195], [7.031, 1.219, 11.269], [3.342, 8.028, 7.772], [1.396, 0.926, 5.418], [5.08, 5.308, 6.713], [0.172, 10.454, 11.955], [6.991, 6.53, 16.638], [7.493, 1.018, 7.809], [6.481, 0.42, 14.839], [5.225, 5.811, 12.686], [1.676, 6.366, 6.312], [1.424, 8.704, 14.394], [3.006, 8.509, 13.898], [10.087, 3.402, 9.878], [4.261, 6.503, 5.915], [3.378, 10.079, 9.76], [3.575, 5.881, 10.661], [0.707, 5.04, 6.662], [8.439, 8.845, 11.482], [0.707, 1.94, 7.69], [3.834, 1.438, 11.583], [5.08, 1.998, 7.758], [7.711, 10.293, 11.509], [9.019, 4.782, 22.043], [5.582, 10.475, 19.916], [3.547, 5.056, 18.082], [3.767, 2.196, 23.149], [7.267, 2.196, 23.151], [3.42, 4.387, 15.584], [5.516, 6.145, 23.524], [8.965, 9.075, 17.882], [1.882, 2.347, 19.8], [3.148, 7.629, 17.738], [8.951, 10.306, 19.789], [5.282, 3.724, 17.893], [0.263, 8.919, 21.767], [9.02, 3.34, 23.573], [3.767, 8.918, 21.764], [1.844, 7.676, 19.737], [10.252, 0.029, 13.52], [3.771, 6.196, 21.565], [7.257, 7.9, 17.514], [7.668, 0.287, 17.561], [7.262, 8.917, 21.766], [9.012, 10.031, 22.05], [7.265, 6.198, 21.565], [9.013, 0.896, 23.523], [2.017, 5.025, 19.991], [0.165, 6.558, 19.531], [5.515, 10.035, 22.054], [7.272, 3.668, 21.757], [2.016, 3.338, 23.567], [9.049, 3.898, 18.216], [9.124, 5.046, 19.872], [4.468, 1.208, 13.43], [8.943, 7.691, 19.554], [0.268, 6.199, 21.564], [5.52, 4.784, 22.042], [5.516, 0.9, 23.53], [0.264, 7.442, 23.154], [7.634, 5.51, 17.8], [3.766, 7.442, 23.153], [9.14, 2.332, 19.592], [9.011, 8.586, 23.578], [5.38, 7.628, 19.604], [6.26, 4.026, 12.291], [2.052, 10.307, 19.979], [7.248, 1.229, 19.407], [0.266, 2.195, 23.147], [2.015, 6.143, 23.52], [3.77, 3.667, 21.755], [2.015, 0.896, 23.52], [0.263, 0.948, 21.564], [9.508, 4.928, 16.178], [7.056, 6.663, 19.519], [7.262, 7.442, 23.154], [5.503, 5.888, 16.66], [3.481, 6.277, 16.253], [2.015, 10.03, 22.048], [3.717, 6.547, 19.488], [0.228, 1.056, 19.468], [3.421, 10.302, 17.929], [5.66, 2.552, 16.256], [7.488, 6.838, 15.138], [7.366, 2.907, 17.97], [3.773, 0.948, 21.566], [2.015, 8.585, 23.576], [3.863, 1.074, 19.432], [0.618, 5.086, 18.022], [7.263, 0.948, 21.567], [0.268, 3.668, 21.753], [5.512, 8.589, 23.582], [2.019, 4.782, 22.042], [9.016, 6.145, 23.522], [5.518, 3.342, 23.568], [5.605, 5.081, 19.749], [0.378, 2.559, 17.717], [0.995, 0.46, 15.706], [9.848, 3.377, 12.592], [0.67, 3.393, 14.869], [3.497, 2.64, 17.988], [7.601, 9.182, 14.623], [2.736, 4.88, 13.087], [2.07, 3.696, 18.601], [2.15, 9.172, 18.413], [8.054, 6.319, 13.424], [2.876, 2.18, 14.157], [7.089, 1.484, 16.069], [10.258, 7.294, 17.468], [9.487, 4.03, 14.27], [2.872, 7.408, 12.667], [4.854, 3.404, 13.577], [5.483, 2.383, 19.422], [1.19, 6.301, 13.748], [1.433, 6.209, 15.682], [0.201, 2.06, 15.902]]}, "structure_after_r2SCAN": {"cell_angstrom": [10.5, 10.5, 29.0], "elements": "O O Si O O O O O O Si Si O Si Si Si O O O Si O O O Si O O O Si Si O O Si O O O Si O Si O O Si O O O O O Si O Si O Si Si O O Si Si Si O O O O O Si O O O O Si Si O O O O Hf O O Hf Hf O O Hf O O O Hf O O O O O O O O O Hf O O O Hf Hf O O Hf O Hf O O Hf O Hf O Hf O O O Hf O Hf Hf O O O O O Hf Hf O Hf Hf Hf Hf O O O O O O Hf O O O O Hf O O O O O O O O Li O Ti Ti Ti O Ti O Ti O O O Li O Ti", "tags": "011110111000001011111011111000010110111000100010011000110110111011010101211221211111222112112222112221111222212121111222221121121111112211222222111111111111111111111", "positions_angstrom": [[4.499, 5.243, 8.242], [1.924, 2.155, 9.795], [4.926, 5.427, 9.78], [3.907, 10.075, 13.666], [10.124, 9.12, 11.322], [5.368, 9.921, 8.072], [6.074, 6.58, 9.721], [1.789, 0.101, 11.62], [7.869, 5.661, 11.468], [0.792, 3.009, 8.893], [7.914, 2.068, 6.618], [8.447, 5.785, 8.752], [2.76, 0.124, 5.878], [0.438, 2.083, 6.108], [7.653, 6.445, 10.026], [2.792, 8.955, 5.464], [9.176, 2.451, 15.474], [8.152, 7.976, 10.169], [0.462, 9.88, 14.892], [5.594, 4.121, 10.459], [0.546, 10.192, 18.144], [0.823, 3.657, 5.723], [3.548, 3.964, 14.202], [6.085, 1.082, 10.052], [8.171, 8.149, 12.832], [9.734, 9.357, 15.804], [2.718, 0.895, 10.53], [3.788, 9.513, 8.265], [1.086, 4.467, 8.174], [6.609, 2.054, 5.613], [2.963, 7.455, 6.295], [9.894, 5.948, 13.7], [4.731, 3.863, 5.988], [6.303, 1.76, 12.611], [3.895, 6.217, 12.316], [4.02, 1.155, 5.459], [0.344, 6.109, 16.696], [4.048, 7.82, 14.988], [7.779, 4.51, 13.822], [8.201, 5.135, 7.294], [9.337, 1.757, 5.865], [6.716, 5.608, 6.726], [10.042, 1.198, 11.188], [8.079, 3.522, 7.322], [2.84, 0.066, 7.497], [6.01, 0.874, 8.488], [7.948, 2.617, 11.118], [5.057, 2.26, 6.146], [9.622, 5.495, 6.524], [9.584, 2.718, 11.241], [7.055, 1.219, 11.308], [3.342, 8.028, 7.772], [1.396, 0.926, 5.418], [5.08, 5.308, 6.713], [0.244, 10.472, 11.943], [7.161, 6.753, 16.671], [7.493, 1.018, 7.809], [7.228, 0.304, 14.945], [5.453, 5.938, 12.661], [1.676, 6.366, 6.312], [1.63, 8.813, 14.416], [3.21, 8.668, 13.915], [10.091, 3.405, 9.885], [4.261, 6.503, 5.915], [3.39, 10.098, 9.757], [3.683, 5.912, 10.724], [0.707, 5.04, 6.662], [8.53, 8.878, 11.433], [0.707, 1.94, 7.69], [3.824, 1.594, 11.463], [5.08, 1.998, 7.758], [7.775, 10.309, 11.478], [9.15, 5.136, 22.096], [5.714, 10.826, 19.978], [3.73, 5.203, 18.128], [3.898, 2.55, 23.202], [7.398, 2.55, 23.204], [3.843, 4.496, 15.684], [5.647, 6.499, 23.577], [9.141, 9.286, 17.926], [2.046, 2.649, 19.871], [3.282, 7.785, 17.783], [9.124, 10.61, 19.872], [5.294, 3.731, 17.43], [0.394, 9.273, 21.82], [9.151, 3.694, 23.626], [3.898, 9.272, 21.818], [1.982, 7.974, 19.793], [10.346, -0.011, 13.506], [3.902, 6.55, 21.618], [7.424, 8.17, 17.448], [7.893, 0.519, 17.661], [7.392, 9.271, 21.819], [9.142, 10.385, 22.104], [7.396, 6.552, 21.618], [9.143, 1.25, 23.576], [2.155, 5.348, 20.024], [0.336, 6.787, 19.575], [5.646, 10.388, 22.107], [7.402, 4.022, 21.81], [2.147, 3.692, 23.62], [9.118, 4.17, 18.237], [9.256, 5.331, 19.924], [4.375, 1.432, 13.296], [9.107, 7.971, 19.566], [0.398, 6.553, 21.617], [5.65, 5.138, 22.095], [5.647, 1.254, 23.583], [0.395, 7.795, 23.207], [7.819, 5.813, 17.88], [3.896, 7.796, 23.206], [9.182, 2.625, 19.587], [9.142, 8.94, 23.631], [5.534, 7.959, 19.544], [6.427, 4.104, 12.254], [2.145, 10.625, 20.015], [7.337, 1.536, 19.409], [0.396, 2.549, 23.2], [2.146, 6.496, 23.573], [3.9, 4.02, 21.808], [2.146, 1.25, 23.574], [0.394, 1.302, 21.617], [9.638, 5.12, 16.213], [7.184, 6.947, 19.585], [7.393, 7.796, 23.208], [5.69, 6.052, 16.676], [3.642, 6.483, 16.327], [2.146, 10.384, 22.102], [3.956, 6.742, 19.541], [0.322, 1.32, 19.513], [3.599, 10.459, 18.039], [5.746, 2.382, 16.022], [7.678, 6.958, 15.152], [7.458, 3.18, 17.749], [3.904, 1.302, 21.619], [2.146, 8.939, 23.629], [3.968, 1.344, 19.441], [0.725, 5.244, 18.084], [7.394, 1.302, 21.62], [0.398, 4.022, 21.806], [5.643, 8.943, 23.636], [2.15, 5.136, 22.095], [9.146, 6.498, 23.575], [5.649, 3.696, 23.621], [5.713, 5.479, 19.946], [0.498, 2.725, 17.774], [1.186, 0.646, 15.613], [9.98, 3.418, 12.616], [0.844, 3.667, 14.938], [3.49, 2.764, 17.862], [8.043, 9.11, 14.689], [2.942, 5.208, 13.276], [2.219, 3.944, 18.65], [2.269, 9.389, 18.502], [8.175, 6.38, 13.439], [2.905, 2.485, 14.141], [7.406, 1.54, 16.058], [10.46, 7.473, 17.513], [9.649, 4.122, 14.288], [3.204, 7.672, 12.604], [4.951, 3.55, 13.479], [5.564, 2.66, 19.181], [1.312, 6.336, 13.849], [1.628, 6.28, 15.764], [0.462, 2.263, 15.955]]}, "run_times": ["melt and quench of 2 cells with the learned potential PET-MAD, 64 runs (165 atoms): 2,270 to 5,485 s each on 4 vCPUs (AMD EPYC, Intel Xeon).", "r²SCAN relaxation, 128 runs (165 atoms): 124 to 843 s each on 16 vCPUs (AMD EPYC, Intel Xeon).", "HSE06 single point, 4 runs (165 atoms): 485 to 1,230 s each on 16 vCPUs (AMD EPYC, Intel Xeon)."]}